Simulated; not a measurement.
{"formula": "RbNiSbF6", "space_group": "P3", "property": "Mössbauer parameters", "of": {"nucleus": "121Sb"}, "method": {"name": "r²SCAN", "program": "dft", "known_error": "In our tests its isomer shifts missed 16 measured ones by 0.5 mm/s on average, and its quadrupole couplings missed 83 measured ones of various elements, three of them Sb's, by 10% in the median."}, "notes": ["The parameters are for atoms at rest. Velocities are for the γ ray of 37.13 keV. They are calculated without the U, on the structure and in the magnetic order that r²SCAN+U gave. The coupling is eQVzz, for the ground level's tabulated quadrupole moment Q of −543 mb (Stone, IAEA, INDC(NDS)-0833, 2021).", "The hyperfine field rests on the calculated magnetic order, leaves out its orbital and dipolar parts, and isn't given as a value. At Sb in Pd₂MnSb it was 15% too large (Phys. Rev. C 13, OSTI 7362589).", "The isomer shift is against InSb, from the density at the nucleus by a straight line that is fitted to the measured shifts of 16 sites. In our tests that line put InSb itself at +0.47 mm/s, and not at zero. How well it ranks similar crystals hasn't been tested.", "Spin–orbit coupling is left out, which can move the gradients at and beside Sb. In our tests it moved some heavy elements' by next to nothing, and Bi's in Bi₂Se₃ by over half.", "The gradients are those of the magnetic state, whose order, uneven filling of the orbitals or slight distortion can give a site a gradient or an asymmetry that the structure's symmetry forbids.", "The remaining notes are on the crystal's structure and ground state.", "In our tests on five chlorides and bromides, the gap in r²SCAN with a U was up to 1.5 eV too narrow. We have tested no fluoride, whose gap may be several eV too narrow.", "r²SCAN+U can choose the wrong magnetic order, or give one to a crystal that really has none."], "caution": "The crystal's structure or ground state is in some doubt; see the notes after the results.", "values": {"sites": {"Sb": {"isomer_shift_mm_per_s": -8.82, "quadrupole_coupling_mm_per_s": 7.93, "Vzz_1e21_V_per_m2": -18.1, "asymmetry": 0, "Vzz_axis": "along c", "contact_hyperfine_field_T": null}}}, "structure": {"cell": {"a": 5.658, "c": 5.545}, "sites": [["Rb", "1a", 0, 0, 0], ["Ni", "1b", "1/3", "2/3", 0.4376], ["Sb", "1c", "2/3", "1/3", 0.5046], ["F", "3d", 0.0677, 0.3429, 0.6157], ["F", "3d", 0.4429, 0.4147, 0.2546]], "relaxed_in": "r²SCAN+U (U = 2.4 eV on Ni)", "starting_structure": "a calculated one from the Alexandria database"}, "ground_state": {"method": "r²SCAN+U", "program": "dft", "energy_above_hull_meV_per_atom": 88, "magnetic_order": "ferromagnetic", "kind_of_order_is_decided_in_this_method": false}, "notes_on_the_results": {"notes": ["At Sb the calculation gives a contact hyperfine field of +4.6 T, counted as positive along the crystal's net spin moment.", "By Löwdin's projections, Sb's valence shell holds 1.83 s and 1.45 p electrons, of which the p orbital along the axis of Vzz holds 0.56 electrons, and the two across it 0.44 each on average. These counts move charge from anions to cations, so they compare only between sites with like neighbours, and to about 0.03 electron. In our tests an imbalance of under 0.2 electron followed the gradient poorly. In a few test crystals an s electron was worth about −19 mm/s of shift, and a p electron +1.", "The remaining notes are on the crystal's structure and ground state.", "The magnetic order is undecided, since the lowest states are too close to rank with confidence.", "The gap depends on the order: in r²SCAN+U and on the same k-points, another state, with opposed spins and no net moment, has a gap that is 0.09 eV wider."]}, "run_times": {"this_property": ["r²SCAN single point (9 atoms, 4×4×4 k-mesh, spin-polarised): 14 s on 4 vCPUs (Intel Xeon).", "r²SCAN single point (9 atoms, 324 k-points, spin-polarised): 6 s on 16 vCPUs (AMD EPYC).", "r²SCAN single point with electric field gradients (9 atoms, 324 k-points, spin-polarised): 17 s on 16 vCPUs (Intel Xeon).", "r²SCAN single point (9 atoms, 324 k-points, spin-polarised): 29 s on 16 vCPUs (Intel Xeon).", "Together these used 15 vCPU-minutes."]}}